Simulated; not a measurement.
{"formula": "Mn2Au5", "space_group": "C2/m", "property": "Bader charges", "method": {"name": "r²SCAN, with Bader's analysis of the density", "program": "our DFT code", "known_error": "In our tests on over 100 crystals, our DFT code's and VASP's mean charges of an element differed by 0.01 e in the median, and by about 0.3 e at most, in perchlorates, where our DFT code's match a calculation with all the electrons."}, "notes": ["Sites are numbered by element in the order of the structure's list, and are given only where an element's atoms differ by 0.05 e or more.", "A Bader charge is not an oxidation state: in a salt it's usually smaller, and in an alloy it also counts how the atoms share the space.", "Our own script averages the atoms' charges, and gives any maximum of the density on a bond between two like atoms of a non-metal or metalloid to those atoms.", "Electrons between the atoms, as in an electride, count as an atom's unless the density has a maximum there.", "The values leave out spin–orbit coupling.", "The remaining notes are on the crystal's structure and ground state.", "r²SCAN can give a metal moments that are too large, or that the real one lacks, and can choose the wrong order."], "values": {"mean_charges_e": {"Mn": 1.04, "Au": -0.42}, "charges_of_unlike_sites_e": {"Au1": -0.38, "Au2": -0.49, "Au3": -0.36}, "mean_basin_volumes_Å3": {"Mn": 11.2, "Au": 19.1}}, "structure": {"cell": {"a": 9.293, "b": 3.929, "c": 6.519, "beta": 97.79}, "sites": [["Mn", "4i", 0.4245, 0, 0.2837], ["Au", "2a", 0, 0, 0], ["Au", "4i", 0.1359, 0, 0.4287], ["Au", "4i", 0.2842, 0, 0.8543]], "relaxed_in": "r²SCAN", "starting_structure": "a measured one from the Crystallography Open Database"}, "ground_state": {"method": "r²SCAN", "program": "our DFT code", "energy_above_hull_meV_per_atom": 7, "magnetic_order": "antiferromagnetic"}, "run_times": {"this_property": ["Our DFT code, r²SCAN single point with Bader charges (7 atoms, 784 k-points, spin-polarised): 70 s on 16 vCPUs (Intel Xeon)."]}}